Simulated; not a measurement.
{"formula": "TiMn2Pd8", "space_group": "C2/m", "property": "altermagnetism and spin splitting", "method": {"name": "r²SCAN", "program": "dft", "known_error": "Its classing of a given order agreed with a second analysis for all 137 antiferromagnets in our tests, so it is as sure as the calculated order and structure."}, "notes": ["In the calculated order, spins are opposed in all of the Mn–Mn pairs at 2.89 Å and in none at 3.97 Å. The real crystal's pattern can be another.", "The remaining notes are on the crystal's structure and ground state.", "r²SCAN can give a metal moments that are too large, or that the real one lacks, and can choose the wrong order."], "structure": {"cell": {"a": 13.926, "b": 3.974, "c": 6.158, "beta": 106.27}, "sites": [["Ti", "2a", 0, 0, 0], ["Mn", "4i", 0.2757, 0, 0.3547], ["Pd", "4i", 0.0942, 0, 0.451], ["Pd", "4i", 0.1792, 0, 0.9166], ["Pd", "4i", 0.3617, 0, 0.8146], ["Pd", "4i", 0.4563, 0, 0.2712]], "relaxed_in": "r²SCAN", "starting_structure": "a calculated one from the Alexandria database"}, "values": {"is_altermagnet": false, "largest_spin_moment_within_a_sphere_μB": 4.12}, "ground_state": {"method": "r²SCAN", "program": "dft", "energy_above_hull_meV_per_atom": 42, "magnetic_order": "antiferromagnetic"}, "notes_on_the_results": {"notes": ["It isn't an altermagnet, since a translation takes one spin's atoms to the other's, which makes the two spins' bands the same at every k-point. None of the orders that were searched is one."]}}